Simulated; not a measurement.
{"formula": "HfZrPd2Sn2", "space_group": "Pm", "property": "Bader charges", "method": {"name": "r²SCAN, with Bader's analysis of the density", "program": "our DFT code", "known_error": "In our tests on over 100 crystals, our DFT code's and VASP's mean charges of an element differed by 0.01 e in the median, and by about 0.3 e at most, in perchlorates, where our DFT code's match a calculation with all the electrons."}, "notes": ["Sites are numbered by element in the order of the structure's list, and are given only where an element's atoms differ by 0.05 e or more.", "A Bader charge is not an oxidation state: in a salt it's usually smaller, and in an alloy it also counts how the atoms share the space.", "Our own script averages the atoms' charges, and gives any maximum of the density on a bond between two like atoms of a non-metal or metalloid to those atoms.", "The values leave out spin–orbit coupling.", "The remaining notes are on the crystal's structure and ground state.", "In an intermetallic compound, boride, carbide or silicide of a transition metal, the gap in r²SCAN can be too wide as well as too narrow."], "values": {"mean_charges_e": {"Hf": 1.72, "Zr": 1.66, "Pd": -1.49, "Sn": -0.2}, "charges_of_unlike_sites_e": {"Pd1": -1.53, "Pd2": -1.47, "Pd3": -1.49, "Pd4": -1.47, "Pd5": -1.49, "Pd6": -1.51, "Pd7": -1.49, "Pd8": -1.47, "Sn1": -0.21, "Sn2": -0.2, "Sn3": -0.24, "Sn4": -0.2, "Sn5": -0.18, "Sn6": -0.18, "Sn7": -0.21, "Sn8": -0.17}, "mean_basin_volumes_Å3": {"Hf": 15.5, "Zr": 15.5, "Pd": 23.2, "Sn": 25.0}}, "structure": {"cell": {"a": 8.967, "b": 4.483, "c": 13.45, "beta": 109.47}, "sites": [["Hf", "1a", 0, 0, 0], ["Hf", "1a", 0.2501, 0, 0.5003], ["Hf", "1a", 0.4999, 0, 0], ["Hf", "1b", 0.1252, 0.5, 0.7503], ["Zr", "1a", 0.75, 0, 0.5003], ["Zr", "1b", 0.375, 0.5, 0.25], ["Zr", "1b", 0.6251, 0.5, 0.7503], ["Zr", "1b", 0.875, 0.5, 0.25], ["Pd", "1a", 0.1877, 0, 0.8751], ["Pd", "1a", 0.4364, 0, 0.3758], ["Pd", "1a", 0.6879, 0, 0.8764], ["Pd", "1a", 0.9392, 0, 0.3757], ["Pd", "1b", 0.062, 0.5, 0.1236], ["Pd", "1b", 0.3111, 0.5, 0.625], ["Pd", "1b", 0.5615, 0.5, 0.1237], ["Pd", "1b", 0.8144, 0.5, 0.6262], ["Sn", "1a", 0.1247, 0, 0.2495], ["Sn", "1a", 0.3745, 0, 0.7502], ["Sn", "1a", 0.6248, 0, 0.2498], ["Sn", "1a", 0.8761, 0, 0.751], ["Sn", "1b", 0.0008, 0.5, 0.5005], ["Sn", "1b", 0.2496, 0.5, 0.9993], ["Sn", "1b", 0.4997, 0.5, 0.5007], ["Sn", "1b", 0.75, 0.5, 0.0001]], "relaxed_in": "r²SCAN", "starting_structure": "a calculated one from the Open Quantum Materials Database"}, "ground_state": {"method": "r²SCAN", "program": "our DFT code", "energy_above_hull_meV_per_atom": 0, "magnetic_order": "none"}, "run_times": {"this_property": ["Our DFT code, r²SCAN single point with Bader charges (24 atoms, 72 k-points): 50 s on 16 vCPUs (AMD EPYC)."]}}